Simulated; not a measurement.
{"formula": "MnAu3Zn4", "space_group": "I4/mmm", "property": "magnetic moments under pressure", "method": {"name": "r²SCAN, from cells of slightly less and more volume with the shape and atoms relaxed, at 0 K", "program": "dft", "known_error": "In our tests of r²SCAN on three strongly magnetic metals, the net moment's fall with pressure was within 12% of the measured one in two of them, but three times too small in YFe₂, and in 29 crystals whose d ln m/d ln V was 1 or more, another meta-GGA found no magnetic order in half, and typically differed by a factor of two in the rest."}, "notes": ["The values leave out spin–orbit coupling.", "The remaining notes are on the crystal's structure and ground state.", "r²SCAN can give a metal moments that are too large, or that the real one lacks, and can choose the wrong order."], "caution": "Some of these results are doubtful; see the notes after them.", "values": {"log_moment_slope_with_log_volume": 0.35, "hydrostatic_bulk_modulus_GPa": 119}, "structure": {"cell": {"a": 4.568, "c": 11.8}, "sites": [["Mn", "2a", 0, 0, 0], ["Au", "2b", 0, 0, 0.5], ["Au", "4e", 0, 0, 0.2374], ["Zn", "8g", 0, 0.5, 0.1241]], "relaxed_in": "r²SCAN", "starting_structure": "a calculated one from the Alexandria database"}, "ground_state": {"method": "r²SCAN", "program": "dft", "energy_above_hull_meV_per_atom": 28, "magnetic_order": "ferromagnetic"}, "notes_on_the_results": {"notes": ["With 2% less and more volume (steps of 0.02 in ln V), and the shape and atoms relaxed, in the same magnetic order, the pressure changes by +2.51 and −2.23 GPa, which is a bulk modulus of 119 GPa. Each 1% of volume changes a by 0.36% and c by 0.28%.", "The integral of the spin density's size, which is 0.59 μB per atom, changes by −0.70% when squeezed and by +0.68% when stretched, so d ln m/d ln V is 0.35. The net moment changes by −0.018 and +0.019 μB per formula unit.", "In this method a strain lowers the structure's energy, so it is mechanically unstable, and these results are for it with its symmetry kept."]}, "run_times": {"this_property": ["r²SCAN relaxation in a fixed cell, 7 runs (8 atoms, 864 k-points, spin-polarised): from 8 s (1 step) to 21 s (3 steps) on 16 vCPUs, summing to 96 s."]}}